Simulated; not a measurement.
{"material": "amorphous SiO₂/largely crystalline HfO₂ with an oxide layer of 75% Lu and 25% Rb", "family": "dipole layers between amorphous silica and largely crystalline hafnia", "design": {"dopant": "Rb", "codopant": "Lu", "share": 75}, "added_cations_1e14_per_cm2": {"Lu": 5.44, "Rb": 1.81}, "method": "Learned potentials made this structure. NEP89 quenched the two films, and PET-MAD relaxed them, and then, with every mass set to 25 u, melted the middle of the stack at 5000 K, held it at 3200 K for 4.5 ps, cooled it to 1400 K in 9 ps and then to 100 K, and relaxed it. r²SCAN at 500 eV (PAW, Γ point, dipole correction) then relaxed it for up to 12 steps, towards 0.12 eV/Å. Atoms tagged 0 stayed where the potentials put them, and those tagged 2 moved as one body. The undoped stacks' and crystalline oxides' values were calculated beforehand in the DFT code, with the same PAW files. A threshold shift is the vacuum step of a blank, which is the same stack with a layer of HfO₂, less this stack's.", "check_against_measurements": "This method missed its check: for six elements, differences between mean shifts were 0.32 V off, where 0.25 was allowed and predicting no change gives 0.44. That supports a large change's direction, and not its size. The other quantities are unchecked. No measured shift was compared for Lu. No measured shift was compared for Rb.", "limits": "There is no silicon channel, gate metal or fixed charge, and the layer was put at the interface by hand. The potentials have no explicit long-range electrostatics. PET-MAD's energies favour large dipoles more than r²SCAN's do, so it probably exaggerates differences between layers. The slab's free faces can set its gap. The melt's height is fixed by an assumed volume for each oxide, which the added thickness mostly repeats.", "note": "This is one small glass. Its step scatters from glass to glass by 0.6 to 1.2 V, depending on the layer, so only the mean of many is a prediction. A state's shares are as the DFT code divides it among the atoms, and another division would give other shares.", "zero_of_the_shifts": "The blank only adds HfO₂ to HfO₂, which should shift nothing, yet its vacuum step lies 0.26 ± 0.05 V from that of the stack with no layer, for an unknown cause. So the zero of these shifts is unsure by about that much, and those from the blank were mostly more negative than the measured ones.", "threshold_shift_of_all_cells_V": {"mean": -0.663, "standard_error": 0.092, "cells": 127, "mean_from_the_stack_with_no_layer": -0.401}, "r2SCAN": {"vacuum_step_hafnia_less_silica_eV": 0.994, "slab_gap_eV": 3.19, "highest_filled_state_shares": {"O": 0.93, "Si": 0.0, "Hf": 0.05, "Lu": 0.01, "Rb": 0.0}, "lowest_empty_state_shares": {"O": 0.68, "Si": 0.26, "Hf": 0.01, "Lu": 0.02, "Rb": 0.02}, "threshold_shift_V": -1.728, "largest_force_left_eV_per_angstrom": 0.086, "dopants": {"Lu": {"effective_coordination_number": 4.98, "oxygen_bond_angstrom": 2.2, "share_of_its_oxygens_on_Si": 0.5, "share_of_its_oxygens_on_Hf": 0.54}, "Rb": {"effective_coordination_number": 5.6, "oxygen_bond_angstrom": 2.862, "share_of_its_oxygens_on_Si": 0.92, "share_of_its_oxygens_on_Hf": 0.42}}, "Si_O_Si_bridges": 40, "oxygens_on_one_Si": 16, "O_O_bonds": 0}, "structure_from_the_learned_potentials": {"cell_angstrom": [10.5, 10.5, 29.0], "elements": "O O Si O O O O O O O Si O O O Si Si O O Si Si O O Si Si O O Si O Si Si O Si Si Si Si Si O Si Si O Si O Si O O O O O Si O O O O O O Si O O O O O O O Si O O Si O O O O O O Hf Hf Hf O O O Hf O O O O O Hf O O O Hf Hf Hf O O O Hf O O O O O Hf O O O O O O O Hf O O O O Hf O Hf O O Hf Hf O O O Hf O O O O O Hf O Hf Hf Hf Hf O Hf O O O Hf O Hf Lu Lu Lu O O Lu Rb O O O O O O O O Lu Lu Rb", "tags": "101000101101001011110110100000111000111111111010111100001000001000010111221122212111221111121222212112122121221211111212211122222221111211122221111111111111111111", "positions_angstrom": [[5.078, 1.442, 10.929], [10.096, 2.97, 6.027], [0.992, 10.052, 11.182], [10.276, 7.886, 8.15], [8.275, 9.634, 7.507], [0.673, 5.413, 7.269], [7.881, 3.556, 10.332], [6.567, 9.819, 5.362], [1.239, 6.371, 9.73], [1.568, 1.007, 11.637], [7.968, 6.648, 6.376], [6.272, 6.052, 13.52], [10.433, 0.871, 7.572], [6.603, 4.826, 8.368], [5.824, 0.276, 11.777], [10.237, 1.318, 6.017], [8.777, 5.119, 13.978], [9.702, 5.268, 10.772], [4.399, 2.692, 10.194], [0.65, 6.032, 11.228], [8.426, 7.992, 5.52], [3.878, 2.903, 14.229], [1.496, 0.995, 17.809], [3.906, 7.888, 7.926], [3.755, 7.128, 11.84], [9.047, 0.356, 5.393], [1.273, 0.52, 8.403], [5.052, 3.951, 6.547], [8.095, 9.594, 5.894], [8.754, 8.41, 8.459], [5.287, 4.021, 10.602], [3.704, 8.507, 11.057], [1.569, 2.303, 10.666], [2.573, 0.771, 5.863], [4.541, 2.48, 6.998], [5.128, 10.182, 6.027], [2.177, 9.006, 11.62], [7.592, 3.271, 16.816], [8.44, 9.464, 11.437], [8.559, 8.656, 10.026], [6.7, 4.676, 9.976], [4.892, 9.439, 11.65], [9.927, 4.406, 14.892], [1.709, 5.313, 12.178], [0.473, 3.304, 14.294], [2.347, 10.496, 7.298], [5.963, 0.504, 13.34], [4.578, 6.407, 7.777], [9.463, 3.83, 10.032], [0.004, 7.203, 12.152], [6.873, 5.977, 10.843], [0.077, 2.922, 10.791], [7.896, 7.128, 7.945], [5.435, 1.147, 6.709], [3.135, 2.264, 6.201], [9.962, 4.317, 6.99], [7.351, 0.161, 11.159], [4.354, 2.448, 8.604], [2.32, 7.533, 7.688], [6.473, 6.124, 6.019], [8.878, 5.3, 6.266], [1.109, 0.936, 5.182], [3.93, 8.473, 9.456], [0.96, 6.769, 8.163], [9.624, 3.639, 8.436], [4.681, 8.892, 6.913], [5.628, 5.337, 7.17], [1.758, 1.867, 9.12], [3.78, 10.468, 5.103], [9.979, 9.998, 11.775], [1.565, 9.997, 18.437], [0.94, 9.955, 9.564], [5.703, 5.644, 21.886], [6.958, 2.142, 23.467], [2.353, 4.046, 14.768], [4.533, 1.959, 16.0], [8.426, 5.647, 22.073], [5.704, 2.143, 21.885], [5.666, 0.394, 23.842], [0.211, 5.762, 19.737], [5.664, 7.399, 23.842], [6.38, 8.079, 16.06], [2.225, 7.34, 16.981], [8.733, 7.305, 15.937], [0.411, 3.895, 23.834], [9.542, 7.395, 22.36], [0.554, 5.592, 15.256], [9.713, 8.711, 17.898], [7.056, 4.027, 19.94], [0.125, 7.273, 16.553], [0.184, 9.066, 19.693], [6.96, 9.141, 23.467], [4.071, 8.753, 18.07], [3.178, 2.146, 22.082], [5.706, 9.14, 21.884], [9.54, 3.895, 22.359], [0.412, 0.394, 23.835], [1.81, 2.19, 18.883], [8.428, 9.144, 22.074], [4.47, 3.786, 20.247], [7.873, 8.561, 12.63], [4.29, 7.398, 22.372], [2.392, 0.813, 16.449], [8.107, 7.393, 23.89], [2.852, 3.895, 23.894], [1.538, 7.565, 19.746], [5.664, 3.897, 23.842], [2.936, 3.564, 16.568], [8.105, 3.895, 23.886], [1.703, 9.144, 23.467], [9.902, 3.911, 20.124], [0.41, 7.395, 23.835], [3.589, 8.502, 14.544], [4.678, 10.48, 15.85], [5.932, 5.524, 19.734], [4.732, 2.3, 17.98], [9.734, 2.156, 19.185], [0.454, 5.639, 21.878], [4.495, 7.344, 20.262], [1.704, 5.643, 23.466], [6.959, 5.645, 23.467], [9.578, 7.42, 20.278], [3.284, 5.695, 14.233], [6.868, 9.897, 18.548], [9.541, 0.396, 22.361], [3.176, 9.147, 22.082], [2.852, 0.396, 23.897], [3.176, 5.646, 22.08], [0.451, 2.143, 21.88], [8.107, 0.394, 23.889], [4.292, 0.396, 22.373], [9.694, 0.409, 20.144], [2.923, 9.221, 16.314], [3.145, 6.942, 18.711], [5.352, 9.183, 19.618], [4.292, 3.897, 22.37], [7.986, 2.384, 18.163], [3.264, 3.656, 18.611], [2.054, 5.147, 19.179], [0.453, 9.14, 21.88], [8.424, 2.144, 22.073], [1.705, 2.144, 23.466], [2.85, 7.395, 23.895], [7.692, 8.343, 17.628], [6.015, 2.198, 19.713], [4.56, 5.397, 12.56], [1.954, 7.314, 13.608], [10.179, 5.89, 17.885], [1.064, 8.638, 15.199], [7.077, 6.107, 15.479], [10.194, 0.574, 14.832], [4.469, 5.442, 18.279], [4.681, 0.399, 20.234], [6.951, 4.726, 17.046], [6.534, 2.424, 15.874], [9.013, 3.539, 15.967], [2.969, 3.101, 10.895], [10.451, 1.397, 17.477], [6.845, 7.206, 18.961], [8.269, 6.491, 12.365], [5.552, 9.188, 14.444], [7.374, 2.782, 13.225]]}, "structure_after_r2SCAN": {"cell_angstrom": [10.5, 10.5, 29.0], "elements": "O O Si O O O O O O O Si O O O Si Si O O Si Si O O Si Si O O Si O Si Si O Si Si Si Si Si O Si Si O Si O Si O O O O O Si O O O O O O Si O O O O O O O Si O O Si O O O O O O Hf Hf Hf O O O Hf O O O O O Hf O O O Hf Hf Hf O O O Hf O O O O O Hf O O O O O O O Hf O O O O Hf O Hf O O Hf Hf O O O Hf O O O O O Hf O Hf Hf Hf Hf O Hf O O O Hf O Hf Lu Lu Lu O O Lu Rb O O O O O O O O Lu Lu Rb", "tags": "101000101101001011110110100000111000111111111010111100001000001000010111221122212111221111121222212112122121221211111212211122222221111211122221111111111111111111", "positions_angstrom": [[5.027, 1.407, 10.834], [10.096, 2.97, 6.027], [1.084, 10.026, 11.153], [10.276, 7.886, 8.15], [8.275, 9.634, 7.507], [0.673, 5.413, 7.269], [7.894, 3.529, 10.3], [6.567, 9.819, 5.362], [1.275, 6.327, 9.695], [1.63, 0.994, 11.604], [7.968, 6.648, 6.376], [6.432, 6.484, 13.527], [10.433, 0.871, 7.572], [6.603, 4.826, 8.368], [5.904, 0.342, 11.663], [10.237, 1.318, 6.017], [8.878, 5.12, 13.74], [9.72, 5.274, 10.726], [4.376, 2.71, 10.19], [0.68, 6.02, 11.19], [8.426, 7.992, 5.52], [4.25, 3.279, 13.609], [1.68, 1.078, 17.305], [3.906, 7.888, 7.926], [3.898, 7.061, 11.671], [9.047, 0.356, 5.393], [1.273, 0.52, 8.403], [5.052, 3.951, 6.547], [8.095, 9.594, 5.894], [8.754, 8.41, 8.459], [5.302, 4.007, 10.566], [3.848, 8.496, 11.017], [1.563, 2.301, 10.652], [2.573, 0.771, 5.863], [4.541, 2.48, 6.998], [5.128, 10.182, 6.027], [2.318, 9.018, 11.563], [7.827, 3.336, 16.547], [8.485, 9.573, 11.359], [8.557, 8.634, 10.025], [6.712, 4.644, 9.976], [5.068, 9.425, 11.576], [10.109, 4.476, 14.612], [1.702, 5.26, 12.138], [0.569, 3.33, 13.958], [2.347, 10.496, 7.298], [6.119, 0.629, 13.2], [4.578, 6.407, 7.777], [9.472, 3.828, 10.028], [0.078, 7.271, 12.019], [6.891, 5.899, 10.924], [0.05, 2.881, 10.789], [7.896, 7.128, 7.945], [5.435, 1.147, 6.709], [3.135, 2.264, 6.201], [9.962, 4.317, 6.99], [7.424, 0.265, 10.983], [4.354, 2.448, 8.604], [2.32, 7.533, 7.688], [6.473, 6.124, 6.019], [8.878, 5.3, 6.266], [1.109, 0.936, 5.182], [3.995, 8.534, 9.407], [0.96, 6.769, 8.163], [9.624, 3.639, 8.436], [4.681, 8.892, 6.913], [5.628, 5.337, 7.17], [1.729, 1.88, 9.098], [3.78, 10.468, 5.103], [10.035, 10.054, 11.677], [1.845, 10.083, 17.939], [1.006, 9.92, 9.537], [5.83, 5.686, 21.37], [7.085, 2.184, 22.951], [2.511, 4.125, 14.223], [4.816, 2.069, 15.47], [8.553, 5.688, 21.556], [5.831, 2.185, 21.369], [5.793, 0.435, 23.326], [0.401, 5.822, 19.234], [5.791, 7.441, 23.326], [6.601, 8.227, 15.921], [2.378, 7.445, 16.508], [8.924, 7.463, 15.44], [0.538, 3.937, 23.318], [9.669, 7.436, 21.844], [0.744, 5.657, 14.889], [9.988, 8.865, 17.432], [7.208, 3.997, 19.604], [0.287, 7.41, 16.136], [0.474, 9.122, 19.245], [7.087, 9.183, 22.951], [4.266, 8.79, 17.611], [3.305, 2.187, 21.566], [5.834, 9.181, 21.368], [9.668, 3.936, 21.843], [0.539, 0.436, 23.318], [1.973, 2.282, 18.377], [8.555, 9.185, 21.558], [4.612, 3.833, 19.7], [7.9, 8.754, 12.595], [4.417, 7.439, 21.856], [2.528, 0.918, 15.919], [8.235, 7.434, 23.374], [2.98, 3.936, 23.378], [1.766, 7.581, 19.292], [5.792, 3.939, 23.326], [3.164, 3.53, 15.976], [8.232, 3.936, 23.37], [1.83, 9.185, 22.951], [10.073, 3.991, 19.618], [0.538, 7.436, 23.318], [3.833, 8.565, 14.235], [4.889, 10.586, 15.495], [6.14, 5.491, 19.217], [4.957, 2.358, 17.431], [10.017, 2.184, 18.792], [0.581, 5.68, 21.362], [4.663, 7.349, 19.748], [1.831, 5.684, 22.95], [7.087, 5.686, 22.951], [9.771, 7.522, 19.746], [3.478, 5.817, 14.066], [7.092, 10.013, 18.29], [9.668, 0.437, 21.845], [3.303, 9.189, 21.565], [2.979, 0.437, 23.38], [3.304, 5.688, 21.564], [0.578, 2.184, 21.364], [8.234, 0.435, 23.373], [4.419, 0.437, 21.857], [9.907, 0.412, 19.671], [3.133, 9.376, 15.959], [3.338, 6.964, 18.19], [5.496, 9.216, 19.19], [4.42, 3.939, 21.854], [8.19, 2.35, 17.811], [3.471, 3.721, 18.038], [2.189, 5.184, 18.524], [0.58, 9.182, 21.363], [8.551, 2.186, 21.557], [1.832, 2.186, 22.95], [2.977, 7.436, 23.379], [7.964, 8.504, 17.393], [6.208, 2.165, 19.227], [4.908, 5.426, 12.581], [2.173, 7.385, 13.445], [10.221, 6.047, 17.437], [1.235, 8.792, 14.794], [7.251, 6.223, 15.442], [10.316, 0.538, 14.56], [4.656, 5.482, 17.708], [4.782, 0.433, 19.724], [7.157, 4.742, 16.96], [6.81, 2.612, 15.457], [9.262, 3.688, 15.784], [2.94, 3.124, 10.842], [10.615, 1.417, 17.038], [7.072, 7.241, 18.558], [8.365, 6.642, 12.342], [5.839, 9.137, 14.172], [8.054, 2.527, 13.011]]}, "run_times": ["melt and quench of 2 cells with the learned potential PET-MAD, 64 runs (162 atoms): 2,003 to 5,338 s each on 4 vCPUs (AMD EPYC, Intel Xeon).", "r²SCAN relaxation, 128 runs (162 atoms): 145 to 901 s each on 16 vCPUs (AMD EPYC, Intel Xeon).", "HSE06 single point, 4 runs (162 atoms): 586 to 920 s each on 16 vCPUs (AMD EPYC, Intel Xeon)."]}